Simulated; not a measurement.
{"formula": "W2RuIr5", "space_group": "Amm2", "property": "Bader charges", "method": {"name": "r²SCAN, with Bader's analysis of the density", "program": "our DFT code", "known_error": "In our tests on over 100 crystals, our DFT code's and VASP's mean charges of an element differed by 0.01 e in the median, and by about 0.3 e at most, in perchlorates, where our DFT code's match a calculation with all the electrons."}, "notes": ["Sites are numbered by element in the order of the structure's list, and are given only where an element's atoms differ by 0.05 e or more.", "A Bader charge is not an oxidation state: in a salt it's usually smaller, and in an alloy it also counts how the atoms share the space.", "Our own script averages the atoms' charges, and gives any maximum of the density on a bond between two like atoms of a non-metal or metalloid to those atoms.", "Electrons between the atoms, as in an electride, count as an atom's unless the density has a maximum there.", "The values leave out spin–orbit coupling."], "structure": {"cell": {"a": 4.384, "b": 5.488, "c": 9.545}, "sites": [["W", "2a", 0, 0, 0], ["W", "2b", 0.5, 0, 0.3353], ["Ru", "2a", 0, 0, 0.5006], ["Ir", "2b", 0.5, 0, 0.8332], ["Ir", "4d", 0, 0.2497, 0.7501], ["Ir", "4e", 0.5, 0.2486, 0.5832]], "relaxed_in": "r²SCAN", "starting_structure": "a calculated one from the Open Quantum Materials Database"}, "values": {"mean_charges_e": {"W": 1.29, "Ru": -0.03, "Ir": -0.51}, "charges_of_unlike_sites_e": {"Ir1": -0.45, "Ir2": -0.52, "Ir3": -0.53}, "mean_basin_volumes_Å3": {"W": 12.1, "Ru": 13.4, "Ir": 15.4}}, "ground_state": {"method": "r²SCAN", "program": "our DFT code", "energy_above_hull_meV_per_atom": 0, "magnetic_order": "none"}, "run_times": {"this_property": ["Our DFT code, r²SCAN single point with Bader charges (8 atoms, 768 k-points): 39 s on 4 vCPUs (AMD EPYC)."]}}